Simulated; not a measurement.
{"formula": "Ta2NbSe4S2", "space_group": "P3m1", "property": "band gap", "method": {"name": "HSE06, without phonons or spin–orbit coupling", "program": "dft", "known_error": "In our tests HSE06 left no gap in two magnets that are measured to have one of about 1 eV or more."}, "notes": ["The calculation keeps the crystal's symmetry, so it could miss a gap that needs orbitals or charges to order, or atoms to pair.", "Spin–orbit coupling, which is left out, can open a gap in a partly filled 4d or 5d shell.", "An atomic sphere holds only a third to three quarters of a 4d or 5d ion's spin.", "The remaining notes are on the crystal's structure and ground state.", "The magnetic orders were compared without spin–orbit coupling, which is strong on Ta, and can change which is lowest.", "r²SCAN+rVV10 can give a metal moments that are too large, or that the real one lacks, and can choose the wrong order."], "caution": "Some of these results are doubtful; see the notes after them.", "structure": {"cell": {"a": 3.417, "c": 19.643}, "sites": [["Ta", "1a", 0, 0, 0], ["Ta", "1b", "1/3", "2/3", 0.3333], ["Nb", "1a", 0, 0, 0.6542], ["Se", "1a", 0, 0, 0.2477], ["Se", "1a", 0, 0, 0.4186], ["Se", "1b", "1/3", "2/3", 0.0856], ["Se", "1b", "1/3", "2/3", 0.9147], ["S", "1b", "1/3", "2/3", 0.576], ["S", "1b", "1/3", "2/3", 0.7322]], "relaxed_in": "r²SCAN+rVV10", "starting_structure": "a calculated one from the Alexandria database"}, "values": {"band_gap_eV": 0.0, "sizes_of_the_largest_moments_within_atomic_spheres_μB": {"Nb": 0.52, "Ta": 0.46}}, "ground_state": {"method": "r²SCAN+rVV10", "program": "dft", "energy_above_hull_meV_per_atom": 37, "band_gap_eV": 0.0, "band_gap_with_spin_orbit_eV": 0.0, "magnetic_order": "ferromagnetic", "kind_of_order_is_decided_in_this_method": false}, "notes_on_the_results": {"notes": ["It isn't counted as a half-metal in HSE06: the minority spin has a gap of 0.68 eV, but the Fermi level lies at or beyond its upper edge.", "HSE06's run for the gap ends with other moments than the ground state's: the net moment per formula unit goes from 2.31 to 2.74 μB.", "The remaining notes are on the crystal's structure and ground state.", "The magnetic order is undecided, since the lowest states are too close to rank with confidence."]}, "run_times": {"this_property": ["HSE06 single point with band energies (9 atoms, 144 k-points, bands at 7 k-points, spin-polarised): 2.9 min on 16 vCPUs (AMD EPYC).", "HSE06 single point with band energies (9 atoms, 144 k-points, bands at 7 k-points, spin-polarised): 95 s on 32 vCPUs (AMD EPYC).", "PBEsol+U single point, 4 runs (9 atoms, 25 k-points, spin-polarised): 6 to 15 s each on 4 vCPUs (AMD EPYC), summing to 40 s.", "PBEsol+U search for the lowest filling of the orbitals (9 atoms, 25 k-points, spin-polarised, light settings): 42 s on 4 vCPUs (AMD EPYC).", "Together these used 1.7 vCPU-hours."]}}